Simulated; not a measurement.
{"formula": "SrAu6In2Al2", "space_group": "C2/m", "property": "orbital make-up of the electronic states", "method": {"name": "r²SCAN, with Löwdin's projections of the states", "program": "our DFT code", "known_error": "In our tests on 61 crystals, our DFT code and VASP agreed within 0.05 eV on a centre and 1 point on a share nine times in ten, but another choice of orbitals often changes a share by 10 to 60% of itself, and typically moves a centre by 0.1 eV, or by 0.3 for an early metal's d and 0.7 for a metal's p."}, "notes": ["Our DFT code projects the states on free atoms' orbitals, made orthogonal by Löwdin's method, and our own script averages over energy, so counts and shares are approximate.", "A shell's centre is the mean energy of the middle 80% of its filled states, over all its element's atoms, and its marks are the means around their 10% and 90% points. Its count includes its share of the bonds, so a formally empty shell has one too.", "Energies are from the Fermi level, and states are counted down to −12 eV, or −17 for In 5s, In 5p and Al 3p. A shell may have gaps between its marks, so its centre is a mean and needn't be a level. Weight in a distant band can pull a mark far out, and the centre too.", "Densities of states are of both spins, and are converged to about 5%, except beside narrow peaks and in dips. Those at the Fermi level are averaged over about 0.1 eV, so beside a steep edge they take in its tail.", "The rest of the states lies in shells that aren't named, such as most elements' outer s, or in no orbital, as between the atoms. Most metals' empty p shells aren't projected on, so their neighbours' counts and shares take in part of that weight.", "The empty d shell of Sr is projected on for the shares, and not for the counts.", "The d shell of Sr is wide enough to take in part of the neighbours' states, so its weight at the Fermi level can be too high.", "These states are calculated without spin–orbit coupling, which would split Au 5d and In 5p."], "caution": "The crystal's structure or ground state is in some doubt; see the notes after the results.", "values": {"filled_shells": {"Au 5d": {"electrons_per_atom": 9.7, "centre_eV": -4.93, "lower_mark_eV": -6.3, "upper_mark_eV": -3.4}, "In 5s": {"electrons_per_atom": 1.4, "centre_eV": -5.61, "lower_mark_eV": -9.0, "upper_mark_eV": -1.2}, "In 5p": {"electrons_per_atom": 2.3, "centre_eV": -3.75, "lower_mark_eV": -7.7, "upper_mark_eV": -0.5}, "Al 3p": {"electrons_per_atom": 2.4, "centre_eV": -3.68, "lower_mark_eV": -7.3, "upper_mark_eV": -0.5}}, "states_at_the_fermi_level_per_eV_per_atom": 0.33, "mean_states_per_eV_per_atom_in_ranges_from_the_fermi_level": {"−1.5 to 0 eV": 0.34, "−0.3 to 0 eV": 0.31, "0 to 0.3 eV": 0.32, "0 to 1.5 eV": 0.29}, "shares_at_the_fermi_level_percent": {"In 5p": 27, "Al 3p": 21, "Au 5d": 13, "Sr 4d": 10, "In 5s": 4, "the rest": 25}, "states_at_the_fermi_level_per_eV_per_atom_of_its_element": {"Sr 4d": 0.35, "Au 5d": 0.08, "In 5s": 0.073, "In 5p": 0.48, "Al 3p": 0.37}}, "structure": {"cell": {"a": 13.383, "b": 4.263, "c": 10.048, "beta": 128.4}, "sites": [["Sr", "2a", 0, 0, 0], ["Au", "4i", 0.3173, 0, 0.3562], ["Au", "4i", 0.336, 0, 0.6747], ["Au", "4i", 0.3945, 0, 0.1511], ["In", "4i", 0.057, 0, 0.3939], ["Al", "4i", 0.2288, 0, 0.8332]], "relaxed_in": "r²SCAN", "starting_structure": "a calculated one from the Alexandria database"}, "ground_state": {"method": "r²SCAN", "program": "our DFT code", "energy_above_hull_meV_per_atom": 51, "magnetic_order": "none"}, "notes_on_the_results": {"notes": ["Within 1.5 eV of the Fermi level the density of states, per eV and atom and averaged over about 0.1 eV, is highest (0.38) at −0.90 eV. Within 1.5 eV of the Fermi level it is lowest (0.25) at the upper end of that range.", "The remaining notes are on the crystal's structure and ground state.", "The crystal's relaxation moved far from the starting structure.", "The crystal's relaxation began in space group P-1 with 11 atoms in the primitive cell, and ended within 0.03 Å of the higher symmetry of space group C2/m."]}, "run_times": {"this_property": ["Our DFT code, r²SCAN single point with density of states, 2 runs (11 atoms, 270 k-points, 1,530-point k-mesh for the density of states): 93 s to 3.0 min each on 16 vCPUs (Intel Xeon).", "Of these, the runs added for the analysis of the shells (methods run: r²SCAN) used 25 vCPU-minutes.", "Of these, the runs added for the analysis of the Fermi level (methods run: r²SCAN) used 48 vCPU-minutes.", "A calculation may also rest on runs that weren't added for it."]}}